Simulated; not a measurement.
{"fragment": "MoO2NCl", "formula": "MoNO2Cl", "face": "β-Mo₂N(001)", "about": "Part of a network of reactions for the thermal atomic layer deposition of Mo2N on itself. The slab was cut from the crystal at rev-vdW-DF2's lattice (a = 4.244, c = 7.987 Å), and is 10.3 Å thick, with its lowest 67% of atoms held and Mo and N outermost. In rev-vdW-DF2 it had the lowest surface energy of 12 endings with the film's own formula, of 8 low-index faces that aren't polar, each in its smallest cell. In rev-vdW-DF2's tests of this slab with Cl, CO and an adatom, a finer k-mesh than the energies' moved an energy of adsorption by up to 0.03 eV (1.3%), a wider cell (where the site was the same) by 0.01 eV (0.4%), and more held layers by 0.01 eV (0.6%), where the percentages are of those energies' mean size. In rev-vdW-DF2 3.5% of the bulk crystal's phonon modes are imaginary, down to 125i cm⁻¹, so it may distort, though this slab didn't. By that functional's static energies this ending would take up more N wherever the film is stable, so a lone fragment here binds to a face that would probably be partly covered. Vibrations are taken on a rigid slab, so by the reduced mass the stretch of a bond to one of its N, other than H's, can be a quarter or more too low. The film is taken to be this form of the crystal, though it may grow in another, or be amorphous.", "method": "Plane-wave PAW DFT. rev-vdW-DF2 made the structures and vibrations, from starts that learned potentials proposed, and r²SCAN+rVV10, optB88-vdW and RPBE are single points on those structures. optB88-vdW is close kin to rev-vdW-DF2, so their agreement shows little, and RPBE has no dispersion, so it binds large fragments too weakly. A star marks what is adsorbed. Each fragment is alone in its cell on a clean face, where a film that grows is crowded and rough. Energies are electronic, with no zero-point energy unless they say so. The slab is Mo72N36, with its lowest 72 atoms held, in a cell of 1.08 nm² by 27.5 Å, with a dipole correction. Its k-mesh is 2×2 shifted for structures and 3×3 shifted for energies, which are extrapolated from a Gaussian smearing of 0.2 eV. Each energy had a search for lower electronic states. rev-vdW-DF2's also tested for a magnet, and the other methods have spin only where it found one. Free molecules and solids were relaxed in rev-vdW-DF2 too, in cells and meshes of their own, and each method has one cutoff for them and the slab. Atoms count as bonded within 1.22 times the sum of their covalent radii plus 0.1 Å, and hollows of different stacking aren't told apart. Wavenumbers are with the slab held still, so by the reduced mass the stretch of a bond to one of its atoms is too low, by up to about half where that atom is much the lighter.", "search": "The learned potential PET-MAD relaxed 112 starts, which were made by docking it at random sites. It then tried 96 changes to the lowest. Another learned potential relaxed 144 more starts. DFT relaxed 5 of the proposed structures.", "known_errors": ["Against 9 binding energies of H, O and small molecules on Ru, Rh and Ir, derived from measurements, the mean absolute error was 0.33 eV (29% of the mean size) in rev-vdW-DF2, 0.49 (43%) in r²SCAN+rVV10, 0.33 (29%) in optB88-vdW and 0.29 (25%) in RPBE. In rev-vdW-DF2, all of them were too strong. RPBE's error is mostly that of NH₃ and two alkanes, which it binds too weakly or not at all. In rev-vdW-DF2, 7 differences between them of over 0.2 eV (0.61 on average) were 25% off, and 100% had the right sign. So rev-vdW-DF2 missed our pass mark (0.2 eV and 25%, with differences under 50% off and 85% right in sign). Trends between faces are barely tested. No measured case had a halogen, a precursor or a large ligand, or was on Mo or a compound.", "In all 26 whole reactions that were checked against tabulated enthalpies (of metal halides, carbonyls and RuO₄), all four methods put the way from the gaseous precursor to the film too far uphill, by a mean 1.6 to 1.9 eV a molecule (47% to 57% of the mean size). Their spread doesn't show this error, and how it's shared among the steps is unknown.", "A random 75 early fragments were searched again, about three times as hard and from another seed. In rev-vdW-DF2 that found a state over 0.1 eV lower (3% of a mean formation energy) in 6 of them, by at most 0.8 eV. The larger ones among them had had about 50 to 65 starts on PET-MAD, where later ones have 112."], "first_starts_that_became_something_else_on_PET-MAD": {"MoO2N* + Cl*": 37, "MoO2Cl* + N*": 2, "MoONCl* + O*": 1}, "formation_energy_eV": {"reaction": "Mo(solid) + HCl(g) + NH3(g) + 2 H2O(g) → MoO2NCl* + 4 H2(g)", "rev-vdW-DF2": -3.77, "r²SCAN+rVV10": -4.02, "optB88-vdW": -4.16, "RPBE": -2.3, "range": "1.86 eV, 52% of their mean size (0.39 eV without RPBE)", "signs": "agree"}, "in_rev-vdW-DF2": {"bonded": "Mo to 4 Mo; Cl to 1 Mo; N to 1 Mo; O to 1 Mo (×2)", "bonds_to_the_slab_Å": {"Mo1–Mo(s)": [2.68, 2.72, 2.72, 3.06], "Cl2–Mo(s)": [2.46], "N3–Mo(s)": [1.92], "O4–Mo(s)": [1.89], "O5–Mo(s)": [1.89]}, "own_bonds_Å": {"Mo1–Cl2": 2.65, "Mo1–N3": 1.81, "Mo1–O4": 1.97, "Mo1–O5": 1.97}, "bader_charge_e": -1.96, "bader_charges_e": {"Mo1": 1.54, "Cl2": -0.58, "N3": -0.98, "O4": -0.97, "O5": -0.97}, "work_function_eV": {"clean": 4.15, "with_it": 4.97}, "d_band_centre_of_the_bonded_atoms_when_clean_eV": -0.3, "largest_move_of_a_slab_atom_Å": 0.2, "wavenumbers_cm-1": "115 118 142 150 218 258 260 267 327 380 392 529 627 633 744", "poses_and_their_eV_above_it_on_the_structures_mesh": [["Mo to 4 Mo; Cl to 1 Mo; N to 1 Mo; O to 1 Mo (×2)", 0.0], ["Mo to 4 Mo; Cl to 1 Mo; N to 1 Mo; O to 1 Mo (×2)", 0.07], ["Mo to 3 Mo; N to 2 Mo; O to 1 Mo (×2)", 0.26], ["Mo to 3 Mo; Cl to 1 Mo; N to 2 Mo; O to 1 Mo", 0.88]], "structure_Å": "Mo1 0.00 0.00 1.71; Cl2 1.86 1.84 2.16; N3 -1.29 -1.27 1.72; O4 -1.19 1.57 1.79; O5 1.56 -1.20 1.80; Mo(s) -1.34 -1.33 -0.20; Mo(s) 1.65 1.64 -0.28; Mo(s) -1.26 1.60 -0.10; Mo(s) 1.59 -1.27 -0.09"}, "run_times": ["a search for a fragment's poses with the learned potential PET-MAD (113 atoms): 1,136 s on 16 vCPUs (Intel Xeon).", "relaxations with a learned potential, and not DFT (113 atoms): 19 s on one shared H100.", "rev-vdW-DF2 relaxation of a slab, 6 runs (108 to 113 atoms): 56 to 675 s each on 16 vCPUs (AMD EPYC, Intel Xeon).", "rev-vdW-DF2 single point on a slab, with a search for lower electronic states, 3 runs (108 to 113 atoms): 31 to 1,487 s each on 16 vCPUs (AMD EPYC, Intel Xeon).", "r²SCAN+rVV10 single point on a slab, with a search for lower electronic states, 2 runs (108 to 113 atoms): 227 to 407 s each on 16 vCPUs (AMD EPYC, Intel Xeon).", "optB88-vdW single point on a slab, with a search for lower electronic states, 2 runs (108 to 113 atoms): 94 to 95 s each on 16 vCPUs (AMD EPYC, Intel Xeon).", "RPBE single point on a slab, with a search for lower electronic states, 2 runs (108 to 113 atoms): 67 to 122 s each on 16 vCPUs (Intel Xeon).", "rev-vdW-DF2 force constants of an adsorbate by finite differences in the DFT code (113 atoms): 767 s on 16 vCPUs (AMD EPYC)."]}